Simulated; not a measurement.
{"film": "amorphous In–Sn–Zn oxide (In:Sn:Zn = 4:1:1)", "defect": "a proton", "series": "Protons in whole cells of amorphous oxides, from film to film", "method": "Plane-wave PAW DFT in our DFT code, at the one k-point (¼, ¼, ¼) and at the film's own fixed lattice. r²SCAN found the structures, with the middle of a smooth cutoff at 330 eV in the searches and then at 540 eV. HSE06, DD-PBE0 and HISS are single points at those structures, at 510 eV. DD-PBE0 has 1/ε∞ = 0.248 of exact exchange, by the film's calculated ε∞, and HISS is a double range-separated hybrid. An even number of electrons was relaxed without spin, and then tested for a lower magnetic state in r²SCAN, but not in the hybrids. \"HSE06, relaxed\" has each structure converged again in HSE06. The search alone was at the k-point (½, ½, ½). A site is named by the metals about its O in the perfect film. The proton was relaxed from three starts on every O, and from more on the lower ones, with no anneal of the film. The hydride was relaxed in holes throughout the cell, and again about the lowest. A minimum or a hop wasn't kept if its atoms that move over 0.5 Å are 20 or more, and form a chain across the cell, and so join their own images. A glass can relax for good when it's disturbed. So at low or limiting minima the defect was undone and the film relaxed, and any gain of over 0.05 eV was added back there, and at each minimum that is nearer to that film than to the first. That test can miss a gain, so a low site may still owe some of its depth to one. It can also find a gain that a form hadn't taken, which puts that form too high. H⁻ was also searched at a few single sites of the same cell, at (¼, ¼, ¼) and with its hops. The lowest of those forms count too where, after tests for a chain and for a gain, they lie clearly under the others in r²SCAN or in a hybrid's single point. At −1, H was also searched throughout the cell as a hydroxyl beside two electrons that metals trap, mostly by drawing two metals together as the O between them made way, or by making room for a lone pair on any Sn, Sb or Ge. That search was at (¼, ¼, ¼), and passed over any form whose undoing left the glass itself lower. Each such form has its own correction for images. It had no hops, so how fast it arises is unknown. The table's energies are r²SCAN single points at 540 eV on the search's structures. An O's lowest minimum may also be one that the search for hops came upon, and the low sites were searched hardest. The cell's lowest were relaxed again at 540 eV. A formation energy has the Fermi level at the same method's conduction edge, with the atoms at rest, counts O from ½O₂ and H from ½H₂, and has Kumagai and Oba's correction for a charge's images, as the mean over the cell's converged structures at that charge. The level is the Fermi level at which the lowest forms that were found at the two charges tie, wherever they lie in the cell. It's counted from that edge, so one in the gap is negative. Lengths, charges and harmonic wavenumbers are r²SCAN's. A metal counts as bonded to O and to H within 2.65 and 2.45 Å for In, 2.6 and 2.35 Å for Sn and 2.5 and 2.25 Å for Zn. A bond to O is broken or made if it passes that by 0.15 Å on both sides.", "film's_making": "The film is modelled by 6 cubic and periodic cells of 150 atoms, with no surface and no hydrogen of their own. They're fully oxidised (In at +3, Sn at +4, Zn at +2), so no cation dopes them, and they have no carriers. A learned potential cooled each from a melt, at 30 K/ps from 1,900 to 700 K, at no pressure. Its cations began mixed at random, and cells so small can't show whether they would separate. r²SCAN relaxed the cells to zero pressure, though a cube keeps a shear stress, mostly of 1 to 2 GPa, and aged them: it put a vacancy (neutral, and +2) or a proton at each O, or a hydride beside each metal atom, relaxed, undid that and relaxed again, and kept forms that were over 0.04 eV lower with no O–O or metal–metal bond. A wider search can still find lower ones. A sputtered or ALD film isn't made so, and its structure may differ.", "known_errors": "The following tests are of the same methods in amorphous In–Ga–Zn oxides, and not in this film. In six cells of different compositions, r²SCAN's search for the proton went on with more starts at every O and about 70% more hops, which lowered the lowest site in one, by 0.06 eV. An anneal by a learned potential, of 32 ps at up to 900 K, then led to a deeper site in two, by 0.12 and 0.18 eV (9 and 15% of the long-range barrier), or in all six, by up to 0.5, if changes that span the cell count. None of those cells was of lowered density. Some of a site's depth in a hybrid may be a gain of the film's that r²SCAN lacks. The remaining tests were of defects at single sites in such films. Forms in five compositions were relaxed again in cells eight times as large, in r²SCAN at the lower cutoff and with no new search. Some bare vacancies then gave their electrons to the band, and fell by 0.4 to 1.5 eV (30% of r²SCAN's gap or more), so the small cell can hold forms that a film wouldn't. They were all three neutral ones whose filled level lay within 0.3 eV of the conduction edge, three of 13 from there to 0.7, and seven of nine at +1 within 0.6, but none of 13 deeper forms. With electrons kept at the defect, 39 levels moved by 0.05 eV (root mean square; 4% of that gap), and 81 formation energies by 0.06, but 20 others, in which more than five atoms move over 0.5 Å, by 0.18 (15%). At the same structures, 16 r²SCAN levels differed in VASP by 0.04 eV, and 40 formation energies by 0.07 (root mean squares; 3 and 5% of the gap). From each method's conduction edge, 29 levels lay on average 0.57 eV higher in r²SCAN than in the RPA with G₀W₀'s edge, and 0.40 higher in HSE06 (19 and 14% of G₀W₀'s gap). DD-PBE0's and HISS's differed from the RPA's by 2 and 5% of it (root mean squares), though their gaps are 17% wider. Those tests were made before the hydroxyl was searched at −1. With about twice the starts its energy stayed within 0.05 eV at 17 of 24 sites, fell at six, by up to 0.3 eV (about 25% of r²SCAN's gap), and rose at one, by 0.4. A site then also starts from the whole cell's other minima, which lowered about one in eight, by a median of 0.3 eV and up to 1.2. Others may be missed by as much. In cells eight times as large, 20 forms with two electrons trapped beside one H were relaxed again too. Five of the nine whose filled level lay over r²SCAN's conduction edge or within 0.3 eV of it gave them to the band, but none of 11 deeper ones. With their electrons kept, their levels moved by 0.05 eV (root mean square; 3% of r²SCAN's gap). With the hydroxyl, 13 r²SCAN levels differed in VASP by 0.02 eV (2% of the gap), and 11 lay on average 0.57 eV over the RPA's, HSE06's 0.36 over, DD-PBE0's 0.04 under and HISS's 0.06 over (19, 12, 1 and 2% of G₀W₀'s gap). The correction for images puts its whole charge at the H, which by a model of two point charges lowers its level by about 0.02 eV.", "lab_check": "Nothing that this method gives for defects in this film has been checked against measurements. Against six measured amorphous oxides with Sn or Mg, HSE06's gaps were on average 31% too narrow, and HISS's and DD-PBE0's 12 and 15% off (root mean squares). What follows is of the same method in oxides of In, Ga and Zn alone. We found no measured thermodynamic level or formation energy of this defect in an amorphous film, so those and their trends with composition are unchecked. r²SCAN and HSE06 make H a shallow donor in crystalline ZnO, In₂O₃ and β-Ga₂O₃, as H or muonium is observed to be, while DD-PBE0 and HISS put its (+1/−1) level 0.3 eV under β-Ga₂O₃'s conduction edge. In dense amorphous InGaZnO₄ each method makes the lowest H⁺ stabler than the lowest H⁻ up to the conduction edge, in all eight cells, and in HSE06 no neutral atom was stable at any of 58 sites, as measured carriers and muons imply. A hydroxyl beside two trapped electrons, which was searched after that check, is stabler than the cell's lowest H⁺ at the edge in one of them in DD-PBE0 and HISS, and in none in r²SCAN or HSE06. With no bar set, H⁻'s filled level there (at the 50 or so sites where it stood out from the valence band) was on average 27% shallower in HSE06 than a measured state that grows with H but may be OH's, and 3 to 6% deeper in HISS and DD-PBE0. Five of hydrogen's harmonic wavenumbers in crystalline ZnO and In₂O₃ were 5.3% from measured ones in r²SCAN (root mean square, with the stretches' anharmonicity taken out), which just misses our bar of 5%. HSE06's gap of amorphous InGaZnO₄ is 21% under measured ones, and DD-PBE0's and HISS's are 8 to 9% over.", "cell": {"name": "cell 2", "atoms": "In40 Sn10 Zn10 O90", "side_Å": 12.47, "film's_density_g/cm³": 6.72, "defects_per_cm³": "5e+20"}, "table_in_r²SCAN": {"columns": "the O and its metals; and at its lowest minimum, H's distances to that O and to the next in Å, the furthest move of an atom of the film in Å, and the energy. Energies are in eV, over the table's lowest.", "rows": ["60 In4 0.985 1.84 1.9 0.79", "61 In2SnZn 0.992 1.57 2.6 0.57", "62 In2SnZn 0.972 2.16 1.1 1.66", "63 In2Sn 0.973 2.05 0.2 0.68", "64 In3Sn 1.018 1.62 0.3 1.49", "65 In4 1.002 1.64 0.6 0.86", "66 In2SnZn 1.007 1.64 1.4 0.72", "68 In4 0.972 2.34 0.9 1.06", "69 In3 0.995 1.77 0.8 0.45", "70 In4 1.021 1.53 0.8 1.35", "71 In3Zn 0.995 1.64 0.9 0.89", "72 In4 0.988 1.69 0.5 1.07", "73 In3Sn 0.977 2.09 1.3 1.23", "74 In3Zn 1.008 1.56 1.9 0.34", "75 InSn2 1.040 1.42 1.4 1.32", "76 In2Zn2 1.001 1.59 1.0 0.43", "77 In4 0.983 2.02 0.6 0.87", "78 In2Sn 1.012 1.64 0.9 0.19", "79 In2SnZn 0.976 2.09 0.7 1.34", "80 In4 0.996 1.72 0.6 1.19", "81 In3Zn 0.982 1.98 0.6 1.02", "82 In2Sn 0.988 1.77 0.5 0.68", "83 InSnZn2 1.015 1.56 0.8 0.38", "84 In3Zn 0.987 1.87 0.7 1.09", "85 In4 0.979 2.23 0.6 1.60", "86 In2SnZn 0.981 1.99 0.4 0.49", "87 In3 0.967 2.32 0.3 0.41", "88 In2Zn2 1.045 1.50 0.9 0.20", "89 InSnZn2 0.972 2.07 0.9 0.88", "90 In4 0.969 2.35 0.9 0.48", "91 In2Sn 1.027 1.55 0.6 0.62", "92 In2SnZn 0.988 1.77 0.6 0.99", "93 In3Zn 1.010 1.65 0.7 0.95", "94 In2Zn2 1.020 1.53 0.6 0.31", "95 InSn2Zn 1.018 1.65 1.4 0.79", "96 In4 0.990 1.81 0.8 0.51", "97 In2Zn 1.022 1.57 1.7 0.53", "98 In3Zn 0.997 1.70 0.8 0.64", "99 In2Sn 1.040 1.46 0.3 0.97", "100 In4 0.970 2.61 1.0 0.57", "101 In2SnZn 0.974 2.35 1.0 1.01", "102 In2Sn2 0.982 2.03 0.9 0.83", "103 In2Sn2 0.983 1.86 1.3 0.93", "104 In4 0.970 2.06 0.5 1.10", "105 In2Sn 1.018 1.55 0.6 0.92", "106 In3 1.004 1.60 0.3 0.91", "107 In3Sn 0.993 1.90 1.1 0.88", "108 InSnZn 0.989 1.94 0.2 0.73", "109 In2SnZn 0.981 2.09 0.9 1.24", "110 InSn2 0.987 1.76 0.3 0.63", "111 In4 0.974 2.30 0.4 1.29", "112 In2Sn 0.976 2.01 0.2 0.91", "113 In2Zn2 1.017 1.62 1.1 0.51", "114 In4 0.997 1.70 0.7 0.69", "115 In3Zn 0.997 1.71 1.3 0.15", "116 InSn2 1.079 1.39 0.4 0.78", "117 In2Zn2 0.984 1.85 0.9 0.26", "118 Sn2Zn 0.984 1.75 0.8 0.76", "119 InSn2 0.990 1.55 0.7 0.95", "120 In2Zn 0.987 1.69 1.6 0.09", "121 In4 0.973 2.07 0.3 0.87", "122 In3Zn 0.967 2.46 0.8 0.69", "123 In3Sn 0.974 2.26 1.1 1.33", "124 In3Sn 1.036 1.47 1.0 0.56", "125 In4 1.011 1.58 0.4 1.35", "126 In3 0.981 1.95 0.7 0.85", "127 In4 1.012 1.53 0.4 1.32", "128 Sn3 0.983 1.89 0.9 1.55", "129 InSnZn 0.983 1.96 0.3 0.41", "131 In3Zn 0.990 1.73 0.8 0.00", "132 InSn2 0.977 1.92 1.0 0.99", "133 In3Sn 0.978 1.85 0.9 0.79", "134 In2Sn2 0.977 2.15 0.7 1.66", "135 In2Sn 1.050 1.45 0.8 0.38", "136 In2Sn 1.014 1.55 0.9 0.52", "137 In2Sn 1.020 1.59 0.8 0.18", "138 In2SnZn 1.035 1.49 0.7 0.42", "139 In3Sn 1.063 1.41 1.1 0.68", "140 In2SnZn 1.006 1.66 0.9 0.73", "141 In4 0.982 1.83 0.9 0.93", "142 In4 1.028 1.55 0.3 1.49", "143 In3Zn 1.012 1.58 0.7 0.56", "144 In3 0.970 1.97 1.8 0.49", "145 In2SnZn 1.002 1.60 1.8 0.71", "146 In2Sn 1.012 1.58 0.3 0.65", "147 SnZn2 0.993 1.69 1.1 0.16", "148 In4 1.021 1.52 0.7 0.94", "149 In4 0.990 1.78 0.4 1.34"], "mean_eV": 0.8, "standard_deviation_eV": 0.38, "mean_by_metals_eV": {"In2Zn2": "0.34 at 5 sites", "In2Sn": "0.61 at 11 sites", "In3": "0.62 at 5 sites", "In3Zn": "0.63 at 10 sites", "In2SnZn": "0.90 at 11 sites", "InSn2": "0.93 at 5 sites", "In3Sn": "0.99 at 7 sites", "In4": "1.03 at 21 sites", "In2Sn2": "1.14 at 3 sites"}}, "O_on_which_no_minimum_was_kept": {"InSnZn": 1, "In3Sn": 1}, "cell's_gap_eV": {"r²SCAN": 0.93, "HSE06": 1.94, "DD-PBE0": 2.61, "HISS": 2.82, "HSE06, relaxed": 2.02}, "lowest_at_charge_+1": [{"site": "O 131 (In3Zn)", "its_metals_in_the_perfect_film_(and_how_many_O_each_has)": "Zn at 1.91 Å (5 O), In at 2.15 Å (5 O), In at 2.23 Å (7 O), In at 2.24 Å (6 O)", "hydrogen_is": "a hydroxyl", "hydrogen": [{"nearest_O_Å": 0.99, "next_O_Å": 1.73, "between_those_O_Å": 2.63, "nearest_O's_metals": "Zn at 2.11 Å (5 O), In at 2.19 Å (5 O), In at 2.25 Å (7 O)", "Bader_charge_e": 0.61}], "H's_wavenumbers_cm⁻¹": [3228, 1003, 877], "film's_change": {"furthest_move": "O by 0.81 Å", "move_over_0.5_Å": "2 O and 1 Sn", "bonds_broken": "1 In–O and 1 Sn–O", "bonds_made": "2 Sn–O and 1 Zn–O"}, "atoms_within_3.5_Å_xyz": "H 0.00 0.00 0.00; O -0.93 -0.34 0.06; O 1.15 1.06 -0.74; Zn -1.41 1.55 -0.76; In -0.85 -1.85 -1.61; O -0.96 0.43 -2.43; O 1.42 -1.72 -1.67; O -0.51 2.66 0.75; In -1.89 -1.34 1.76; In 1.72 2.33 0.81; In 2.86 0.00 -1.07; Zn 0.71 1.31 -2.67; O -0.93 0.01 2.98; O 1.90 -1.87 1.87; In 1.07 -0.46 3.06; O -1.49 -2.90 0.43; O 1.21 1.57 2.75", "formation_energy_eV": {"r²SCAN": -1.66, "HSE06": -1.59, "DD-PBE0": -1.3, "HISS": -1.26, "HSE06, relaxed": -1.56}}, {"site": "O 120 (In2Zn)", "its_metals_in_the_perfect_film_(and_how_many_O_each_has)": "Zn at 2.06 Å (5 O), In at 2.07 Å (6 O), In at 2.16 Å (6 O)", "hydrogen_is": "a hydroxyl", "hydrogen": [{"nearest_O_Å": 0.987, "next_O_Å": 1.69, "between_those_O_Å": 2.67, "nearest_O's_metals": "Zn at 1.90 Å (4 O), In at 2.13 Å (6 O)", "Bader_charge_e": 0.59}], "H's_wavenumbers_cm⁻¹": [3204, 1188, 911], "film's_change": {"furthest_move": "O by 1.55 Å", "move_over_0.5_Å": "6 O, 3 Zn and 1 In", "bonds_broken": "4 In–O and 4 Zn–O", "bonds_made": "5 In–O, 1 Sn–O and 1 Zn–O"}, "atoms_within_3.5_Å_xyz": "H 0.00 0.00 0.00; O -0.50 0.72 0.45; O 0.72 -1.35 -0.71; Zn -0.11 2.39 -0.38; In -1.44 -0.20 2.12; In -1.64 -1.34 -1.47; O -0.47 0.04 -2.55; In 1.91 -1.51 1.11; Sn 1.57 -0.25 -2.21; O 1.62 1.90 -1.29; O -2.37 -1.45 0.57; O 0.15 -1.64 2.40; Zn 2.97 1.45 0.18; O 2.66 0.42 1.96; O 3.23 -0.14 -1.05", "formation_energy_eV": {"r²SCAN": -1.57, "HSE06": -1.48, "DD-PBE0": -1.19, "HISS": -1.27, "HSE06, relaxed": -1.45}}], "lowest_H⁻_at_charge_−1,_from_155_starts": [{"hydrogen_is": "H on metal", "hydrogen": [{"nearest_O_Å": 2.667, "its_metals": "In at 1.82 Å (4 O), In at 1.95 Å (4 O)", "Bader_charge_e": -0.43}], "H's_wavenumbers_cm⁻¹": [1586, 894, 652], "film's_change": {"furthest_move": "O by 1.82 Å", "move_over_0.5_Å": "2 O and 2 In", "bonds_broken": "2 In–O", "bonds_made": "3 In–O"}, "atoms_within_3.5_Å_xyz": "H 0.00 0.00 0.00; In 0.99 -1.20 0.96; In 0.54 1.24 -1.40; O -0.90 -2.01 -1.50; O 2.04 0.49 1.74; Zn -2.07 -1.80 0.03; O -1.45 1.26 -1.98; O -2.75 -0.03 0.48; O 1.42 2.42 -0.01; O -0.82 -2.35 1.39; O 1.16 -0.35 -2.59; In 0.50 2.14 2.05; O -1.54 2.42 1.14; O -0.70 0.20 3.08; O 2.45 -2.11 -0.19; In -1.17 -0.70 -3.04; Zn -2.76 1.81 -0.59", "formation_energy_eV": {"r²SCAN": 1.11, "HSE06": 0.98, "DD-PBE0": 0.68, "HISS": 0.58, "HSE06, relaxed": 0.93}}, {"hydrogen_is": "H on metal", "hydrogen": [{"nearest_O_Å": 2.62, "its_metals": "In at 1.89 Å (5 O), In at 1.92 Å (4 O)", "Bader_charge_e": -0.45}], "H's_wavenumbers_cm⁻¹": [1495, 862, 663], "film's_change": {"furthest_move": "O by 1.78 Å", "move_over_0.5_Å": "1 O and 1 In", "bonds_broken": "1 In–O", "bonds_made": "2 In–O"}, "atoms_within_3.5_Å_xyz": "H 0.00 0.00 0.00; In 0.91 -1.31 1.00; In 0.42 1.29 -1.37; O -1.01 -1.89 -1.51; O 1.89 0.52 1.74; Zn -2.19 -1.61 0.00; O -1.05 -2.17 1.42; O 1.30 2.50 0.00; O 1.05 -0.24 -2.63; O -1.57 1.35 -1.97; O -2.89 0.14 0.49; In 0.34 2.17 2.05; O 2.43 -1.95 -0.27; O -1.68 2.54 1.16; O -0.88 0.36 3.15; In -1.28 -0.59 -3.06", "formation_energy_eV": {"r²SCAN": 1.14, "HSE06": 1.01, "DD-PBE0": 0.71, "HISS": 0.58, "HSE06, relaxed": 0.96}}, {"hydrogen_is": "H on metal", "hydrogen": [{"nearest_O_Å": 2.751, "its_metals": "In at 1.90 Å (5 O), In at 1.92 Å (4 O)", "Bader_charge_e": -0.45}], "H's_wavenumbers_cm⁻¹": [1526, 659, 561], "film's_change": {"furthest_move": "O by 2.04 Å", "move_over_0.5_Å": "6 O, 3 Zn and 3 In", "bonds_broken": "6 In–O and 2 Zn–O", "bonds_made": "5 In–O and 2 Zn–O"}, "atoms_within_3.5_Å_xyz": "H 0.00 0.00 0.00; In 0.73 -1.75 0.04; In -0.07 1.90 0.25; O -1.40 -2.36 0.13; O 1.04 2.20 -1.46; O 0.91 1.77 2.05; O 2.57 -1.11 -1.01; O 1.98 -1.58 1.82; O 0.28 -2.32 -2.07; O -2.05 2.41 0.16; O -3.22 0.18 1.15; O -2.71 -0.43 -2.09", "formation_energy_eV": {"r²SCAN": 1.15, "HSE06": 1.04, "DD-PBE0": 0.73, "HISS": 0.52, "HSE06, relaxed": 1.0}, "notes": ["It came from the search at a single site, whose runs are in that one's record.", "The film doesn't go back once this form is undone, but in r²SCAN stays 0.96 eV over where it began, which could hide a gain of its own."]}], "level_(+1/−1)_with_H⁻_alone_at_−1,_from_the_conduction_edge_eV": {"r²SCAN": 1.38, "HSE06": 1.29, "DD-PBE0": 0.99, "HISS": 0.89, "HSE06, relaxed": 1.25}, "methods_agree_on_its_sign": true, "lowest_hydroxyls_beside_two_trapped_electrons_at_charge_−1,_from_366_starts": [{"hydrogen_is": "a hydroxyl", "hydrogen": [{"nearest_O_Å": 0.97, "next_O_Å": 2.19, "between_those_O_Å": 3.11, "nearest_O's_metals": "In at 2.23 Å (5 O), In at 2.34 Å (7 O), In at 2.40 Å (4 O)", "Bader_charge_e": 0.57}], "trapped_electrons": {"of_the_highest_filled_level": "In with 4 O has 24% (and gains 0.72 e), In with 4 O has 10% (and gains 0.34 e)", "closest_of_those_metals": "In–In at 2.95 Å, against 3.61 in the perfect film"}, "H's_wavenumbers_cm⁻¹": [3650, 777, 710], "film's_change": {"furthest_move": "O by 2.74 Å", "move_over_0.5_Å": "3 O and 1 In", "bonds_broken": "4 In–O", "bonds_made": "3 In–O"}, "atoms_within_3.5_Å_xyz": "H 0.00 0.00 0.00; O -0.51 -0.08 -0.82; O 0.45 0.35 2.11; O 1.15 2.11 -0.27; In -0.18 1.88 -1.81; O 2.23 -1.28 -0.53; Zn 2.30 -0.48 1.21; In 0.81 -1.34 -2.28; In -1.62 -0.07 2.27; O -1.74 2.04 1.54; O -2.54 -1.47 0.97; In -2.73 -0.94 -1.18; In 0.37 2.68 1.58; O 0.76 0.70 -3.21; O 0.11 -3.37 0.31; O -1.39 -2.17 -2.26", "formation_energy_eV": {"r²SCAN": 0.75, "HSE06": 0.67, "DD-PBE0": 0.37, "HISS": 0.51, "HSE06, relaxed": 0.62}, "notes": ["Here, in r²SCAN, the highest filled level lies over the conduction edge or within 0.3 eV of it, so in a larger cell the band may take its electrons.", "The film doesn't go back once this form is undone, but in r²SCAN stays 0.76 eV over where it began, which could hide a gain of its own."]}, {"hydrogen_is": "a hydroxyl", "hydrogen": [{"nearest_O_Å": 1.001, "next_O_Å": 1.73, "between_those_O_Å": 2.72, "nearest_O's_metals": "In at 2.11 Å (4 O), Zn at 2.26 Å (4 O), In at 2.29 Å (6 O)", "Bader_charge_e": 0.61}], "trapped_electrons": {"of_the_highest_filled_level": "In with 4 O has 25% (and gains 0.73 e), In with 4 O has 9% (and gains 0.18 e)", "closest_of_those_metals": "In–In at 3.31 Å, against 3.69 in the perfect film"}, "H's_wavenumbers_cm⁻¹": [3012, 1157, 926], "film's_change": {"furthest_move": "O by 1.15 Å", "move_over_0.5_Å": "6 O, 3 Zn and 1 In", "bonds_broken": "5 In–O and 6 Zn–O", "bonds_made": "3 In–O and 1 Zn–O"}, "atoms_within_3.5_Å_xyz": "H 0.00 0.00 0.00; O 0.76 0.59 0.28; O -1.49 -0.84 -0.26; In 0.11 1.12 2.21; O 0.49 -0.07 -2.44; In 1.63 -1.73 -1.49; In 1.65 1.70 -1.52; In -2.86 0.33 0.83; In -1.82 -0.08 -2.39; Zn 2.94 0.12 0.67; O 2.49 -1.89 0.50; In 1.00 -2.07 2.19; O -2.68 1.47 -0.98; O 2.98 0.14 -1.25; O -1.90 1.73 2.05; In -1.48 -2.93 -0.35; O 0.12 3.05 -1.60", "formation_energy_eV": {"r²SCAN": 0.9, "HSE06": 0.75, "DD-PBE0": 0.47, "HISS": 0.49, "HSE06, relaxed": 0.67}, "notes": ["Here, in r²SCAN, HSE06 and relaxed HSE06, the highest filled level lies over the conduction edge or within 0.3 eV of it, so in a larger cell the band may take its electrons.", "The film doesn't go back once this form is undone, but in r²SCAN stays 0.28 eV over where it began, which could hide a gain of its own."]}, {"hydrogen_is": "a hydroxyl", "hydrogen": [{"nearest_O_Å": 0.981, "next_O_Å": 1.84, "between_those_O_Å": 2.74, "nearest_O's_metals": "In at 2.19 Å (7 O), In at 2.19 Å (6 O)", "Bader_charge_e": 0.6}], "trapped_electrons": {"of_the_highest_filled_level": "In with 4 O has 27% (and gains 0.80 e), In with 5 O has 8% (and gains 0.21 e)", "closest_of_those_metals": "In–In at 3.07 Å, against 3.53 in the perfect film"}, "H's_wavenumbers_cm⁻¹": [3410, 1138, 669], "film's_change": {"furthest_move": "O by 2.04 Å", "move_over_0.5_Å": "7 O, 1 Zn, 4 In and 1 Sn", "bonds_broken": "9 In–O, 1 Sn–O and 3 Zn–O", "bonds_made": "5 In–O and 1 Zn–O"}, "atoms_within_3.5_Å_xyz": "H 0.00 0.00 0.00; O -0.06 -0.89 -0.40; O 0.39 1.80 -0.14; In -2.18 -0.92 -0.96; In 2.30 1.12 -0.48; In 1.49 -2.36 0.08; O -1.73 1.31 -1.85; O 2.86 -0.69 0.33; O 0.82 -0.91 2.74; Zn -0.10 2.25 -1.99; O -2.90 0.70 0.41; Zn -2.27 2.39 -0.22; Zn 2.62 -0.14 2.19; O -2.64 -1.88 1.10", "formation_energy_eV": {"r²SCAN": 0.89, "HSE06": 0.59, "DD-PBE0": 0.29, "HISS": 0.15, "HSE06, relaxed": 0.52}, "notes": ["Here, in r²SCAN, the highest filled level lies over the conduction edge or within 0.3 eV of it, so in a larger cell the band may take its electrons.", "The film doesn't go back once this form is undone, but in r²SCAN stays 1.35 eV over where it began, which could hide a gain of its own."]}], "that_level_with_the_lower_of_H⁻_and_a_hydroxyl_beside_two_trapped_electrons_eV": {"r²SCAN": 1.2, "HSE06": 1.09, "DD-PBE0": 0.8, "HISS": 0.71, "HSE06, relaxed": 1.04}, "methods_agree_on_that_one's_sign": true, "note_on_it": "In r²SCAN it rests on a shallow trap, whose electrons the band may take in a larger cell.", "notes": ["The defect was undone at 61 minima of charge +1, and the film gained under 0.05 eV at each."], "run_times": ["rough r²SCAN relaxations of a search, in our DFT code, 170 runs (150 to 151 atoms): 57 to 4,158 s each on 4 vCPUs (AMD EPYC, AMD EPYC 9755, Intel Xeon).", "r²SCAN single points at the search's sites, with the search for lower states, in our DFT code, 4 runs (151 atoms): 78 to 134 s each on one H100.", "r²SCAN relaxation and single point, in our DFT code, 16 runs (150 to 151 atoms): 134 to 485 s each on 8 vCPUs (AMD EPYC, AMD EPYC 9755, Intel Xeon).", "single points in HSE06, DD-PBE0, HISS, with the search for lower states, in our DFT code, 28 runs (150 to 151 atoms): 36 to 63 s each on one H100.", "HSE06 relaxation and single point, in our DFT code, 13 runs (150 to 151 atoms): 21 to 36 s each on one H100.", "single points in r²SCAN, HSE06, DD-PBE0, HISS, with the search for lower states, in our DFT code (150 atoms): 122 s on one H100.", "single points in HSE06, with the search for lower states, in our DFT code (150 atoms): 40 s on one H100.", "the whole cell's rough r²SCAN force constants, by finite differences, in our DFT code, 22 runs (151 atoms): 106 to 150 s each on one H100.", "r²SCAN saddle search and single point, in our DFT code, 15 runs (151 atoms): 199 to 571 s each on 8 vCPUs (AMD EPYC, Intel Xeon).", "HSE06 saddle search and single point, in our DFT code, 15 runs (151 atoms): 25 to 45 s each on one H100.", "the molecule H₂ in each method, in our DFT code (2 atoms): 56 s on one H200.", "r²SCAN force constants by finite differences, in our DFT code, 12 runs (151 atoms): 237 to 698 s each on 8 vCPUs (AMD EPYC, AMD EPYC 9755, Intel Xeon)."]}